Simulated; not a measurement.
{"formula": "Mn3Ga2Al2", "space_group": "C2/m", "property": "phonon-limited electrical resistivity", "method": {"name": "Harmonic phonons and their coupling to each spin's electrons by linear response in PBEsol, without spin–orbit coupling, and then the Boltzmann equation with the spins held in the ground state's order, whose result our own script scales to the converged plasma energies", "program": "dft", "known_error": "It leaves out magnons and disorder of the spins, and in our tests it gave 0.24 to 0.79 times the measured resistivities of seven magnets that are ordered at 300 K, and Fe's current a polarisation of 21%, against 77% measured in a film (arXiv:2412.20531)."}, "notes": ["Ga and Al are ordered here on sites with like surroundings, over which a real sample may mix them at random. The resistivity is the ordered model's. Scattering by disorder is left out, and can far outweigh the phonons', so the disordered alloy's may be many times higher.", "The mesh of phonons stands for a supercell 11 Å wide.", "The resistivity that is given without an axis is the inverse of the conductivity's mean over directions, any mean free path is a mean too, and each plasma energy a root mean square.", "Magnons and disorder of the spins are left out. They add to the resistivity and mix the two spins' currents, the more so the nearer the ordering temperature is, which isn't calculated here.", "A magnet's phonons are interpolated plainly, with no correction from the mesh for the Fermi surface, which can put λ a fifth or more off.", "These numbers are for spins that are held in order, which can itself make directions differ. If the real crystal orders only below 300 K, or not at all, then at 300 K its current isn't polarised, and any disordered moments may scatter more than the phonons do.", "It's in PBEsol since we don't run r²SCAN's linear response on magnets.", "The remaining notes are on the crystal's structure and ground state.", "r²SCAN can give a metal moments that are too large, or that the real one lacks, and can choose the wrong order.", "r²SCAN's large moments on Mn made several metals' volumes over 5% too large in our tests."], "caution": "Some of these results are doubtful; see the notes after them.", "structure": {"cell": {"a": 8.371, "b": 3.798, "c": 6.344, "beta": 101.2}, "sites": [["Mn", "2a", 0, 0, 0], ["Mn", "4i", 0.4227, 0, 0.2854], ["Ga", "4i", 0.2897, 0, 0.8614], ["Al", "4i", 0.1366, 0, 0.4236]], "relaxed_in": "r²SCAN", "starting_structure": "a calculated one from the Alexandria database"}, "values": {"resistivity_300K_microohm_cm": 57, "principal_resistivity_300K_microohm_cm": [47, 53, 81], "current_weighted_mean_free_path_300K_nm": 4.1, "size_of_the_currents_spin_polarisation_percent": 0, "carriers_by_spin": {"each": {"plasma_energy_eV": 1.8, "states_at_fermi_level_per_eV_per_atom": 0.22, "electron_phonon_coupling_lambda": 0.31, "transport_electron_phonon_coupling": 0.33}}}, "ground_state": {"method": "r²SCAN", "program": "dft", "energy_above_hull_meV_per_atom": 37, "magnetic_order": "antiferromagnetic"}, "notes_on_the_results": {"notes": ["The values aren't for the structure given, but for the one to which it relaxes again in PBEsol, where its volume is 6.7% smaller and its cell's proportions change by 3%. The moments within its atoms' spheres are 26% below the ground state's.", "The two spins conduct alike along every direction, so the current isn't polarised.", "Any mean free path isn't scaled to the converged plasma energies, and its convergence wasn't checked. With an eighth of the points on the mesh for the Fermi surface, the resistivity differs by up to 4%. For any spin that carries much of the current, the full mesh's density of states is within 3% of the converged one. The phonons' own mesh wasn't refined. The phonons were calculated directly at none of the wavevectors that would double the magnetic cell, so an instability there could be missed."]}, "run_times": {"this_property": ["PBEsol single point (14 atoms, 48 k-points, spin-polarised): 10 s on 4 vCPUs (Intel Xeon).", "PBEsol single point (14 atoms, 480 k-points, spin-polarised): 16 s on 16 vCPUs (Intel Xeon).", "PBEsol relaxation (14 atoms, 200 k-points, spin-polarised, 7 steps): 17 s on 16 vCPUs (Intel Xeon).", "PBEsol DFPT electron–phonon coupling with its ground state and Boltzmann resistivity (14 atoms, 243 k-points, 9-point q-mesh, 4,608-point fine k- and q-mesh, spin-polarised): 1.9 h on 60 vCPUs (Intel Xeon).", "Together these used 117 vCPU-hours."]}}